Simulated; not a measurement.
{"formula": "Rb2Na3ReO6", "space_group": "C2/m", "property": "point defect", "of": {"defect": "Mo on Re's site"}, "method": {"name": "r²SCAN supercell at one k-point, searched from several starting structures in PBEsol, relaxed in VASP, given its energies by single points in our DFT code, corrected for its size, and set against HSE06's band edges", "program": "VASP 6.6.1 for the supercells' structures, with our DFT code for their energies, our DFT code for the band edges and the permittivity, and pydefect 0.10.1 for the correction", "known_error": "Twenty-four acceptors' levels were 0.26 eV from measured ones on average, and mostly too deep; formation energies were 0.5 eV off for Schottky and Frenkel pairs, nearly all in halides, and a like calculation of neutral oxygen vacancies was 0.8 eV off. All those tests but the oxygen vacancies' had VASP's energies for the supercells, and not our DFT code's. The cells weren't relaxed again in our DFT code, which would usually change the energies only slightly. A capture's relaxation and emission peak are more sensitive to that."}, "notes": ["Charges from +3 to −1 were calculated, in a supercell of 48 atoms whose images lie 9.6 Å apart. There, at one mean-value k-point, away from Γ, VASP relaxed 17 defect structures with PBEsol, and then, with r²SCAN, the best at each charge that the defect held. A relaxation stops, often at its first step in the second functional, once it is predicted to gain under 4 meV more in the first or 8 meV in the second, and that gain is counted. One that runs out of steps may have up to 50 meV left. The size correction (after Kumagai and Oba) uses a static permittivity of 10.0 to 17.6 by axis.", "Where Mo has a partly filled d or f shell, its levels are less sure, since r²SCAN misplaces such a shell.", "The remaining notes are on the crystal's structure and ground state.", "The gap in r²SCAN is typically 20 to 30% too narrow, by our tests."], "caution": "Some of these results are doubtful; see the notes after them.", "structure": {"cell": {"a": 5.78, "b": 10.392, "c": 6.466, "beta": 115.15}, "sites": [["Rb", "4g", 0, 0.3251, 0], ["Na", "2a", 0, 0, 0], ["Na", "4h", 0, 0.1659, 0.5], ["Re", "2d", 0, 0.5, 0.5], ["O", "4i", 0.3033, 0, 0.6673], ["O", "8j", 0.2179, 0.371, 0.6952]], "relaxed_in": "r²SCAN", "starting_structure": "a calculated one from the Open Quantum Materials Database"}, "values": {"host_band_gap_eV": 3.54, "stable_charges": [1, 0, -1], "further_charges_may_be_stable": true, "transition_levels": [{"charges": "+1/0", "above_valence_band_eV": 1.49, "below_conduction_band_eV": 2.05}, {"charges": "0/-1", "above_valence_band_eV": 1.62, "below_conduction_band_eV": 1.92}], "formation_energy_with_fermi_level_at_valence_band_top_eV": {"+1": -0.21, "0": 1.27, "-1": 2.89}, "formation_energy_with_fermi_level_in_mid_gap_eV": 1.12, "growth_for_these_energies": {"favours_the_defect": "most", "chemical_potentials_from_elements_at_0_K_eV": {"Mo": -9.74, "Re": -8.92}, "in_equilibrium_with": ["the phases into which the crystal would decompose, in its place", "O₂ gas at 1000 K and 1 bar", "solid Na₅ReO₆ from the Materials Project", "solid Rb₅ReO₆ (structure by analogy)", "solid Na₂O from the Materials Project", "solid Rb₄MoO₅ (structure by analogy)"]}, "unpaired_electrons": {"+1": 0, "0": 1, "-1": 0}, "capture_of_a_carrier": {"charge_before": 0, "captures": "electron", "zero_phonon_line_eV": 1.92, "relaxation_energy_eV": 1.26, "mean_phonon_energy_meV": 42, "huang_rhys_factor": 30.2, "classical_barrier_to_nonradiative_capture_eV": 0.09, "emission_peak_if_radiative_eV": 0.67, "emission_width_at_300_K_eV": 0.66}}, "ground_state": {"method": "r²SCAN", "program": "our DFT code", "energy_above_hull_meV_per_atom": 43, "magnetic_order": "none"}, "notes_on_the_results": {"notes": ["Aligned by the mean electrostatic potential, HSE06's valence-band top lies 0.73 eV below r²SCAN's, and its conduction-band bottom 0.31 eV above r²SCAN's, whose gap is 2.50 eV with the supercell's settings. These values leave out spin–orbit coupling, which narrows the ground state's gap by 0.05 eV. Unless it is said below, a deep level stays put while those edges move, so its depth changes by that edge's shift.", "The formation energies and levels are from single points in our DFT code with r²SCAN, at the same k-point, on the structures that VASP relaxed: the perfect cell's and the defect's at charges of +3, +2, +1, 0 and −1. The elements' energies are our DFT code's too, as the chemical potentials are. The structures, the spins, the orbitals that decide which states count and the relaxation that follows a capture are VASP's. So are r²SCAN's own gap and band edges above, and the energy by which the perfect crystal traps a carrier, which therefore compares only roughly with the energies here.", "At a charge of −1, it has 6 O at 1.92 to 1.96 Å, where Re had 6 O at 1.87 to 1.90 Å. At a charge of 0, with one unpaired electron and 76% of the atoms' spin on one O, it has 5 O at 1.82 to 1.93 Å, where Re had 6 O at 1.87 to 1.90 Å (of which 1 O is now 2.22 Å away). At a charge of +1, it has 5 O at 1.80 to 2.06 Å, where Re had 6 O at 1.87 to 1.90 Å (of which 1 O is now 2.27 Å away), and lies 0.5 Å off the site, and one O atom has moved 1.0 Å off its site, and two O have formed a bond of 1.50 Å. At a charge of +2, with one unpaired electron and 62% of the atoms' spin on two O, it has 5 O at 1.77 to 2.16 Å, where Re had 6 O at 1.87 to 1.90 Å (of which 1 O is now 2.40 Å away), and lies 0.5 Å off the site, and one O atom has moved 1.2 Å off its site, and two O have formed a bond of 1.41 Å.", "These energies put the crystal 43 meV per atom above its competing phases of other formulas, so it is taken as level with them, which narrows the chemical potentials' range or fixes them.", "At a charge of 0 the defect can capture an electron from the conduction-band bottom, which frees 1.92 eV. The atoms then move, by 2.9 amu^½ Å in mass-weighted distance, and give 1.26 eV to phonons, so the emission peaks at 0.67 eV. Of that relaxation, 0.39 eV is the correction for the cell's size, mostly for the ions' polarisation beyond it. The motion and its forces are only those within the cell. By the forces that set off that motion, the phonons' mean energy is 42 meV, and so the Huang–Rhys factor is 30. That makes the band 0.54 eV wide at half its height in the cold, and 0.66 eV at 300 K. The two states' parabolas cross 0.09 eV up, which is the classical barrier to capture without light. Any error in HSE06's gap passes into these energies. Stiff modes rule the phonons' mean energy, so the Huang–Rhys factor is a lower bound. This isn't the light of a transition within Mo's own d or f shells, which wasn't calculated. The electron is taken from its band's edge, though by this method it first traps itself in this crystal, by 0.60 eV, which would lower the zero-phonon line by as much. In our tests in GaN, this method's emission peaks were 0.15 to 0.9 eV too low.", "At a charge of +2 the last hole lies on the host, is repelled by the defect, and is bound by less than the valence-band top moves from r²SCAN to HSE06, so that charge isn't counted. Whether a charge more positive than +1 is stable isn't known, since that turns on an energy that this method can't give.", "These numbers aren't settled, and are only for information. With the Fermi level at the valence-band top, the formation energy came out at 0.49 eV at a charge of +3 and −0.69 eV at +2. Counted from the valence-band top, the runs put the level (+2/+1) at 0.48 eV.", "O₂ is taken as no richer than at 1000 K and 1 bar, and all else is at 0 K. With the Fermi level less than 0.21 eV above the valence-band top, or less than 0.65 eV below the conduction-band bottom, its energy is below zero, so it would form until it had pushed the Fermi level back.", "The charge 0 is stable by only 0.06 eV, which is within this method's error, so it may not be stable at all. This Mo has no valence electron left to give once the defect's charge is −1, so at +1 the further holes are on the host's atoms. Only the nearest neighbours are listed, so longer bonds may be left out. HSE06 often makes so wide a gap too narrow, by a few tenths of an eV or, in the widest, by over 2 eV, so levels may lie further from one edge or both than is given, and one just inside the true gap may be missed. The edges' error also passes into the formation energies of charged states, and of those with a shallow or localised carrier."]}, "run_times": {"this_property": ["Our DFT code, r²SCAN single point (12 atoms, 4×4×4 k-mesh): 11 s on 4 vCPUs (Intel Xeon).", "Our DFT code, HSE06 single point (12 atoms, 4×4×4 k-mesh): 22 s on 16 vCPUs (AMD EPYC).", "Our DFT code, r²SCAN single point with band energies (12 atoms, 5×5×5 k-mesh, bands at 4 k-points): 13 s on 4 vCPUs (Intel Xeon).", "Our DFT code, r²SCAN DFPT Γ-point phonons, permittivity and Born charges with their ground state (12 atoms, 100 k-points, further k-points of its own for the field's response): 41 s on 16 vCPUs (Intel Xeon).", "pydefect, finite-size charge corrections, 20 runs: 2 to 3 s each on 4 vCPUs, summing to 46 s.", "Our DFT code, r²SCAN single point, 6 runs (48 atoms, 1 k-point): from 24 s to 89 s (spin-polarised) on 4 vCPUs (Intel Xeon), summing to 4.8 min.", "Its runs, timed or not, include those on the perfect crystal, and any on an element, but not those behind its hull of competing phases."]}}